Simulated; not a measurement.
{"material": "amorphous B₃₆N₂₇H₂₁Si₁₆ at 2.786 g/cm³", "family": "covalent amorphous films", "design": {"base": "B", "second": "N", "second_percent": 27, "third": "Si", "third_percent": 16, "fourth": "H", "fourth_percent": 21, "packing": 105}, "nominal_atomic_percent": {"B": 36.0, "H": 21.0, "N": 27.0, "Si": 16.0}, "method": "One cell of this glass, which learned potentials quenched from the melt and DFT then relaxed. One cell's values scatter about the glass's. Springs hindered gas molecules from forming while it was hot, and where there is Si they also hinder any O from bonding to C or H. The density is an input. So fast a quench leaves far more dangling bonds than a real film has, and the composition may really crystallise or unmix. VASP then calculated the cells in r²SCAN+rVV10 at one k-point, without spin. A cell counts as relaxed if no force is over 0.15 eV/Å. A learned potential proposes how the ions follow a strain or a field, and directions in which it slides are pinned. That can leave one cell's modulus a fifth too high. The moduli are Voigt's averages, an upper bound. Neighbours are counted within 0.4 Å of the sum of their covalent radii but not across four-membered rings, and their means are over the atoms other than hydrogen. The mean bond length averages each kind of bond's median, and leaves out bonds to hydrogen. The formation energy is from the elements' crystals and molecules, whose runs had their own cutoff and k-meshes, with no correction. The electrons' responses are plain r²SCAN's. The spectrum is of independent electrons on a finer mesh, with the empty bands raised by HSE06's shift. The index is at 633 nm, from ε∞ in a finite field, with that spectrum's dispersion. A defect's absorption can pull a cell's index below √ε∞.", "check_against_measurements": {"summary": "Against measurements on deposited films, at their measured densities, this method's mean error, and its root-mean-square error in a change, were: Young's modulus 15% high and 31% (9 cases, and 4 with no value); index 31% high and 76% (10 cases, and 7 with no value); dielectric constant κ 4% low and 23% (13 cases, and 1 with no value). Over amorphous materials of all sorts, they were 1% high and 2% for 50 bond lengths, and 1% high and 13% for 53 coordination numbers. The index did no better than predicting no change. No formation energy or thermal conductivity was compared.", "properties": {"Young's modulus": {"bar": "missed, with an error in a change of 31%, against a bar of 22% and 143% for predicting no change", "least_change_taken_as_resolved": "37%"}, "dielectric constant κ": {"bar": "missed, with an error in a change of 23%, against a bar of 15% and 40% for predicting no change", "least_change_taken_as_resolved": "27%"}, "mean bond length": {"bar": "missed, with an error in a change of 2.7% among films, against a bar of 2% and 22% for predicting no change", "least_change_taken_as_resolved": "4%"}, "mean coordination number": {"bar": "missed, with an error in a change of 13% (15% among films), against a bar of 10% and 69% for predicting no change", "least_change_taken_as_resolved": "17%"}}, "failed": {"refractive index": "an error in a change of 76%, against a bar of 3.5% and 18% for predicting no change"}}, "atoms_in_the_cell": {"B": 42, "H": 24, "N": 32, "Si": 19}, "density_g_per_cm3": 2.786, "youngs_modulus_gpa": 297.599, "mean_coordination": 4.194, "mean_bond_length_angstrom": 1.736, "formation_energy_ev_per_atom": -0.323, "pressure_gpa": 12.194, "static_dielectric_constant": 12.739, "refractive_index": 2.793, "bulk_modulus_gpa": 193.058, "shear_modulus_gpa": 119.702, "electronic_dielectric_constant": 7.986, "hse06_gap_between_levels_at_gamma_ev": 1.097, "failures": [], "structure_from_the_learned_potential": {"cubic_cell_side_angstrom": 9.547, "positions_angstrom": {"B": [[4.285, 4.928, 2.213], [7.941, 7.202, 1.487], [6.973, 0.152, 8.754], [9.399, 1.926, 3.68], [4.272, 6.336, 3.059], [3.535, 9.25, 5.849], [9.221, 2.126, 6.184], [7.085, 5.937, 2.613], [8.368, 5.116, 7.216], [8.514, 4.933, 5.606], [6.294, 8.59, 3.551], [7.374, 4.205, 2.65], [5.28, 0.482, 6.296], [8.75, 6.666, 7.862], [1.943, 2.992, 4.71], [5.447, 4.192, 5.459], [2.534, 6.94, 6.3], [5.083, 6.021, 0.247], [9.477, 7.817, 2.054], [0.868, 6.503, 2.604], [2.76, 3.886, 7.379], [9.147, 4.014, 2.683], [8.27, 5.204, 1.545], [0.677, 4.99, 8.803], [7.855, 0.786, 2.12], [5.631, 7.705, 6.496], [6.376, 7.518, 2.241], [6.233, 6.909, 7.812], [0.472, 5.434, 6.458], [1.434, 8.903, 6.96], [9.381, 6.447, 1.044], [0.69, 1.26, 8.472], [6.612, 7.888, 5.119], [2.006, 1.682, 6.605], [0.56, 5.027, 1.68], [7.298, 1.88, 8.48], [5.501, 6.077, 1.866], [0.929, 4.937, 3.37], [7.8, 8.656, 2.44], [9.276, 4.093, 4.474], [6.139, 3.211, 8.94], [0.351, 7.952, 6.044]], "H": [[0.67, 9.252, 4.378], [6.052, 5.146, 4.733], [0.003, 7.879, 3.913], [6.931, 3.448, 1.743], [2.902, 6.522, 0.793], [5.973, 9.476, 8.182], [3.231, 5.989, 6.419], [4.46, 5.207, 9.198], [8.458, 1.999, 8.57], [3.681, 4.606, 7.319], [5.504, 3.558, 7.984], [3.44, 7.119, 2.795], [8.969, 3.315, 8.338], [5.309, 4.716, 6.513], [0.894, 3.654, 7.344], [2.633, 8.023, 4.369], [3.307, 4.978, 1.525], [4.654, 1.504, 7.599], [8.418, 2.972, 6.484], [1.127, 6.39, 4.805], [4.923, 6.627, 6.312], [3.664, 2.587, 5.825], [9.332, 2.932, 2.232], [1.964, 6.919, 2.56]], "N": [[1.345, 4.61, 7.429], [0.775, 1.778, 0.235], [5.333, 2.039, 3.02], [7.348, 6.018, 8.089], [4.63, 8.809, 6.965], [8.834, 4.307, 8.454], [2.336, 0.368, 6.395], [3.478, 0.165, 9.437], [1.118, 6.614, 5.81], [2.908, 7.48, 0.442], [2.893, 2.946, 8.615], [0.921, 8.769, 1.188], [8.262, 0.816, 6.106], [0.736, 2.028, 7.243], [2.873, 2.506, 1.786], [3.314, 0.076, 2.823], [0.227, 6.531, 9.071], [2.102, 4.357, 4.109], [5.216, 2.42, 0.416], [4.456, 0.63, 5.149], [2.717, 2.868, 6.092], [9.502, 8.585, 4.682], [6.296, 2.972, 5.434], [0.321, 2.695, 4.854], [5.375, 7.253, 8.973], [3.216, 7.908, 5.196], [7.97, 1.452, 3.572], [1.306, 4.554, 0.506], [0.553, 9.37, 8.212], [0.795, 1.133, 2.973], [8.696, 7.735, 6.915], [2.339, 7.768, 7.625]], "Si": [[7.897, 9.398, 4.601], [2.791, 8.988, 1.342], [6.707, 2.74, 3.806], [7.378, 6.131, 4.607], [6.599, 8.243, 0.443], [4.493, 3.05, 1.934], [3.854, 8.238, 8.505], [4.0, 1.721, 8.895], [6.756, 1.753, 6.592], [6.696, 1.47, 0.741], [4.821, 7.198, 4.658], [1.297, 7.909, 9.101], [2.413, 1.614, 3.198], [3.797, 4.73, 4.184], [4.899, 0.448, 3.507], [8.426, 9.259, 7.545], [1.943, 3.021, 0.467], [7.372, 4.702, 9.406], [0.139, 0.752, 1.439]]}}, "structure_relaxed_by_dft": {"cubic_cell_side_angstrom": 9.547, "positions_angstrom": {"B": [[4.211, 5.001, 2.125], [7.942, 7.163, 1.46], [6.959, 0.1, 8.767], [9.395, 1.897, 3.743], [4.324, 6.324, 3.076], [3.541, 9.255, 5.863], [9.25, 2.117, 6.218], [7.134, 6.024, 2.663], [8.38, 5.085, 7.198], [8.483, 4.892, 5.583], [6.243, 8.618, 3.515], [7.142, 4.303, 2.542], [5.292, 0.525, 6.331], [8.755, 6.647, 7.837], [1.967, 2.965, 4.735], [5.48, 4.212, 5.477], [2.545, 6.925, 6.24], [5.16, 5.856, 0.206], [9.467, 7.814, 2.044], [0.888, 6.501, 2.614], [2.778, 3.894, 7.386], [9.095, 4.056, 2.71], [8.267, 5.231, 1.534], [0.68, 4.967, 8.8], [7.82, 0.805, 2.139], [5.604, 7.704, 6.497], [6.303, 7.536, 2.229], [6.212, 6.836, 7.747], [0.477, 5.43, 6.471], [1.448, 8.882, 6.954], [9.416, 6.443, 1.04], [0.706, 1.239, 8.48], [6.636, 7.944, 5.166], [2.025, 1.681, 6.625], [0.527, 5.013, 1.67], [7.348, 1.854, 8.505], [5.607, 5.983, 1.867], [0.929, 4.936, 3.383], [7.751, 8.659, 2.458], [9.288, 4.077, 4.506], [6.149, 3.184, 8.927], [0.376, 7.952, 6.034]], "H": [[0.662, 9.296, 4.381], [6.074, 5.232, 4.87], [0.038, 7.892, 3.899], [6.634, 3.678, 1.625], [2.869, 6.532, 0.806], [5.955, 9.461, 8.198], [3.236, 5.944, 6.277], [4.474, 5.056, 9.206], [8.499, 1.954, 8.701], [3.692, 4.632, 7.346], [5.525, 3.526, 7.962], [3.545, 7.151, 2.771], [8.966, 3.288, 8.338], [5.24, 4.69, 6.534], [0.918, 3.62, 7.351], [2.645, 8.068, 4.338], [3.224, 5.092, 1.462], [4.688, 1.507, 7.578], [8.432, 2.949, 6.536], [1.101, 6.385, 4.771], [4.902, 6.653, 6.306], [3.694, 2.563, 5.855], [9.14, 2.951, 2.274], [1.993, 6.927, 2.607]], "N": [[1.352, 4.593, 7.424], [0.796, 1.749, 0.248], [5.291, 2.109, 3.059], [7.346, 5.976, 8.041], [4.633, 8.821, 6.985], [8.836, 4.282, 8.448], [2.352, 0.364, 6.431], [3.498, 0.139, 9.448], [1.12, 6.598, 5.782], [2.883, 7.485, 0.441], [2.907, 2.944, 8.618], [0.902, 8.782, 1.195], [8.291, 0.804, 6.121], [0.758, 2.02, 7.266], [2.879, 2.519, 1.781], [3.301, 0.104, 2.82], [0.226, 6.51, 9.06], [2.147, 4.314, 4.062], [5.227, 2.393, 0.402], [4.471, 0.653, 5.177], [2.745, 2.863, 6.102], [9.528, 8.589, 4.677], [6.336, 3.005, 5.446], [0.364, 2.675, 4.888], [5.325, 7.125, 8.925], [3.227, 7.924, 5.164], [7.959, 1.451, 3.603], [1.289, 4.527, 0.506], [0.571, 9.349, 8.217], [0.783, 1.183, 2.967], [8.709, 7.723, 6.908], [2.373, 7.705, 7.609]], "Si": [[7.894, 9.364, 4.639], [2.76, 8.983, 1.35], [6.731, 2.793, 3.794], [7.403, 6.179, 4.622], [6.58, 8.107, 0.374], [4.495, 3.065, 1.895], [3.857, 8.203, 8.505], [4.0, 1.694, 8.868], [6.815, 1.795, 6.621], [6.698, 1.406, 0.728], [4.877, 7.313, 4.628], [1.295, 7.883, 9.073], [2.406, 1.629, 3.196], [3.814, 4.724, 4.18], [4.877, 0.499, 3.523], [8.422, 9.241, 7.544], [1.936, 3.003, 0.461], [7.389, 4.713, 9.393], [0.104, 0.773, 1.451]]}}, "run_times": ["melt and quenches on learned NEPs in LAMMPS, and an anneal on PET-MAD-S 1.6, 6 runs (114 to 119 atoms): 7,794 to 8,301 s each on 4 vCPUs (AMD EPYC).", "r²SCAN+rVV10 relaxation in VASP, 6 runs (114 to 119 atoms): 388 to 730 s each on 16 vCPUs (AMD EPYC).", "r²SCAN response to a field in VASP, 4 runs (117 to 119 atoms): 384 to 1,003 s each on 16 vCPUs (AMD EPYC, Intel Xeon).", "r²SCAN+rVV10 force constants in VASP, 4 runs (117 to 119 atoms): 453 to 868 s each on 16 vCPUs (AMD EPYC, Intel Xeon).", "r²SCAN+rVV10 elastic constants in VASP, 6 runs (114 to 119 atoms): 597 to 1,125 s each on 16 vCPUs (AMD EPYC, Intel Xeon).", "HSE06 levels in VASP, 4 runs (117 to 119 atoms): 66 to 120 s each on 16 vCPUs (AMD EPYC, Intel Xeon).", "r²SCAN optical spectrum in VASP, 4 runs (117 to 119 atoms): 186 to 305 s each on 16 vCPUs (AMD EPYC, Intel Xeon)."]}